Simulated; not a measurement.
{"formula": "Ca3Ce2ZrN6", "space_group": "C2/m", "property": "spin–orbit splittings at the band edges", "method": {"name": "r²SCAN with spin–orbit coupling", "program": "dft", "known_error": "In our tests on 11 semiconductors with no atom heavier than tellurium, r²SCAN's split-off energies were typically 5% under the measured ones (in Carrier and Wei, arXiv:cond-mat/0403409), while its gaps are usually too narrow, and its spin splittings have had only one test against measurement (Sakano et al., arXiv:1205.3005)."}, "notes": ["The bands, and so the gap, were made self-consistent with spin–orbit coupling, with no atom moved.", "The crystal has an inversion, which with time reversal keeps every level twofold, so no band's spins are split.", "Coordinates of k are in the reciprocal axes of the conventional cell.", "The remaining notes are on the crystal's structure and ground state.", "The gap in r²SCAN is typically 20 to 30% too narrow, by our tests."], "structure": {"cell": {"a": 6.028, "b": 10.447, "c": 6.002, "beta": 109.53}, "sites": [["Ca", "2a", 0, 0, 0], ["Ca", "4g", 0, 0.337, 0], ["Ce", "4h", 0, 0.167, 0.5], ["Zr", "2d", 0, 0.5, 0.5], ["N", "4i", 0.2535, 0, 0.7178], ["N", "8j", 0.2325, 0.3406, 0.7197]], "relaxed_in": "r²SCAN", "starting_structure": "a calculated one from the Alexandria database"}, "values": {"r²SCAN_gap_without_the_coupling_eV": 1.58, "r²SCAN_gap_with_the_coupling_eV": 1.53, "valence_top_at": "zone-boundary point k = (0, 1, 0)", "conduction_bottom_at": "near k = (0.72, 0.03, −0.4)", "valence_spin_splitting_meV": 0, "valence_spin_splitting_coefficient_α_eV_Å": 0, "conduction_spin_splitting_meV": 0, "conduction_spin_splitting_coefficient_α_eV_Å": 0}, "ground_state": {"method": "r²SCAN", "program": "dft", "energy_above_hull_meV_per_atom": 9, "magnetic_order": "none"}, "notes_on_the_results": {"notes": ["Without the coupling, neither edge is a threefold level that lies clear of the other bands, so no split-off energy is given."]}, "run_times": {"this_property": ["r²SCAN+SOC single point with band energies (12 atoms, 60 k-points, with a search for the band edges over many further k-points): 19 s on 16 vCPUs (Intel Xeon)."]}}